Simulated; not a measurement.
{"material": "amorphous SiO₂/largely crystalline HfO₂ with an oxide layer of 75% La and 25% Ga", "family": "dipole layers between amorphous silica and largely crystalline hafnia", "design": {"dopant": "La", "codopant": "Ga", "share": 25}, "added_cations_1e14_per_cm2": {"Ga": 1.81, "La": 5.44}, "method": "Learned potentials made this structure. NEP89 quenched the two films, and PET-MAD relaxed them, and then, with every mass set to 25 u, melted the middle of the stack at 5000 K, held it at 3200 K for 4.5 ps, cooled it to 1400 K in 9 ps and then to 100 K, and relaxed it. r²SCAN at 500 eV (PAW, Γ point, dipole correction) then relaxed it for up to 12 steps, towards 0.12 eV/Å. Atoms tagged 0 stayed where the potentials put them, and those tagged 2 moved as one body. The undoped stacks' and crystalline oxides' values were calculated beforehand in the DFT code, with the same PAW files. A threshold shift is the vacuum step of a blank, which is the same stack with a layer of HfO₂, less this stack's.", "check_against_measurements": "This method missed its check: for six elements, differences between mean shifts were 0.32 V off, where 0.25 was allowed and predicting no change gives 0.44. That supports a large change's direction, and not its size. The other quantities are unchecked. No measured shift was compared for Ga.", "limits": "There is no silicon channel, gate metal or fixed charge, and the layer was put at the interface by hand. The potentials have no explicit long-range electrostatics. PET-MAD's energies favour large dipoles more than r²SCAN's do, so it probably exaggerates differences between layers. The slab's free faces can set its gap. The melt's height is fixed by an assumed volume for each oxide, which the added thickness mostly repeats.", "note": "This is one small glass. Its step scatters from glass to glass by 0.6 to 1.2 V, depending on the layer, so only the mean of many is a prediction. A state's shares are as the DFT code divides it among the atoms, and another division would give other shares.", "zero_of_the_shifts": "The blank only adds HfO₂ to HfO₂, which should shift nothing, yet its vacuum step lies 0.26 ± 0.05 V from that of the stack with no layer, for an unknown cause. So the zero of these shifts is unsure by about that much, and those from the blank were mostly more negative than the measured ones.", "threshold_shift_of_all_cells_V": {"mean": -0.557, "standard_error": 0.062, "cells": 128, "mean_from_the_stack_with_no_layer": -0.292}, "r2SCAN": {"vacuum_step_hafnia_less_silica_eV": -0.763, "slab_gap_eV": 4.239, "highest_filled_state_shares": {"O": 0.93, "Si": 0.0, "Hf": 0.02, "La": 0.04, "Ga": 0.0}, "lowest_empty_state_shares": {"O": 0.49, "Si": 0.02, "Hf": 0.08, "La": 0.37, "Ga": 0.04}, "threshold_shift_V": -0.626, "largest_force_left_eV_per_angstrom": 0.064, "dopants": {"Ga": {"effective_coordination_number": 3.99, "oxygen_bond_angstrom": 1.846, "share_of_its_oxygens_on_Si": 0.43, "share_of_its_oxygens_on_Hf": 0.29}, "La": {"effective_coordination_number": 5.29, "oxygen_bond_angstrom": 2.43, "share_of_its_oxygens_on_Si": 0.22, "share_of_its_oxygens_on_Hf": 0.67}}, "Si_O_Si_bridges": 46, "oxygens_on_one_Si": 5, "O_O_bonds": 0}, "structure_from_the_learned_potentials": {"cell_angstrom": [10.5, 10.5, 29.0], "elements": "O O O Si O O Si Si O O O O O O Si O O Si Si O O O Si O O Si Si Si Si O O O Si Si O O O O O O O O O Si O Si O O O O O O Si Si Si O Si O Si O Si O O Si O Si Si O O O O O O O Hf O O O Hf O O O Hf O O O O Hf Hf Hf O Hf Hf Hf O Hf Hf O Hf O Hf Hf O O O Hf Hf O O O O O Hf O O O Hf O O O Hf Hf O Hf O Hf Hf O O O O O O O O O Hf O O O O O O O O O La Ga O La O Ga O O O La O O O La La O O La", "tags": "00101011101100111000011000001111010101111000110011001100011111110000110021212221121112122211212111211121221221111212221222212111111222112222121211111111111111111111", "positions_angstrom": [[1.993, 1.491, 8.669], [4.124, 2.274, 7.272], [2.136, 9.246, 11.873], [9.264, 4.665, 5.748], [8.656, 8.635, 9.569], [5.684, 2.677, 5.241], [4.717, 9.332, 9.175], [3.66, 3.937, 11.162], [8.293, 0.668, 10.135], [8.797, 4.752, 7.302], [7.122, 8.896, 11.546], [0.92, 5.777, 9.513], [2.145, 7.383, 7.732], [10.11, 0.345, 8.424], [6.544, 5.011, 10.587], [9.712, 8.415, 12.423], [3.488, 3.34, 9.654], [0.971, 0.713, 7.662], [4.201, 2.12, 5.666], [4.209, 0.537, 5.304], [8.827, 8.846, 5.757], [3.667, 2.928, 12.442], [8.757, 10.151, 8.946], [0.707, 1.694, 6.379], [6.186, 9.282, 5.737], [2.077, 8.446, 6.5], [9.853, 7.606, 6.067], [4.667, 9.713, 6.125], [3.774, 3.209, 14.097], [4.487, 10.358, 10.473], [7.592, 4.164, 11.515], [6.614, 4.513, 9.033], [0.854, 7.152, 8.697], [9.095, 3.73, 11.061], [7.365, 2.613, 7.371], [5.045, 4.833, 11.148], [4.688, 10.034, 7.714], [4.454, 8.604, 12.576], [2.809, 8.457, 16.481], [0.705, 8.335, 9.808], [3.644, 8.265, 9.878], [10.065, 7.369, 7.694], [2.804, 2.816, 5.093], [7.881, 3.848, 8.289], [8.573, 0.241, 12.75], [9.301, 0.81, 11.389], [1.689, 9.894, 7.104], [1.978, 3.761, 7.37], [10.181, 4.821, 11.544], [7.148, 6.518, 10.554], [3.549, 8.567, 5.824], [7.71, 10.076, 7.761], [3.644, 9.157, 11.29], [1.021, 5.648, 11.135], [2.926, 2.761, 8.239], [8.186, 3.61, 5.075], [1.425, 3.113, 5.985], [6.088, 8.476, 9.155], [8.265, 9.137, 12.657], [0.108, 10.394, 11.226], [7.252, 8.073, 10.166], [9.608, 2.349, 11.768], [2.878, 4.509, 14.543], [0.612, 8.718, 11.396], [9.304, 6.249, 5.331], [7.235, 2.443, 5.749], [7.643, 9.903, 6.15], [7.726, 0.898, 5.459], [8.966, 3.46, 9.464], [2.4, 4.9, 11.473], [0.268, 4.088, 5.414], [0.856, 7.983, 5.516], [8.32, 4.84, 23.873], [1.323, 0.149, 17.035], [1.776, 3.088, 23.497], [0.888, 6.82, 15.709], [8.318, 1.341, 23.868], [0.304, 10.089, 22.111], [9.691, 8.338, 22.398], [4.269, 1.227, 20.276], [5.346, 3.555, 14.373], [0.302, 3.09, 22.11], [8.003, 10.063, 16.682], [1.996, 9.864, 14.484], [9.259, 4.819, 20.206], [3.027, 10.096, 21.914], [4.129, 8.37, 20.235], [1.777, 10.089, 23.499], [1.777, 6.587, 23.493], [7.027, 6.588, 23.501], [4.313, 3.08, 18.368], [2.787, 3.175, 19.713], [4.443, 8.34, 22.395], [3.042, 10.067, 19.756], [3.071, 8.34, 23.865], [8.226, 10.183, 19.854], [8.708, 6.626, 19.504], [9.2, 8.4, 20.287], [7.024, 3.088, 23.497], [9.794, 7.013, 17.859], [8.385, 3.003, 19.77], [0.843, 8.431, 17.114], [0.628, 1.339, 23.925], [1.756, 8.382, 19.079], [3.071, 4.838, 23.863], [9.69, 1.339, 22.398], [0.362, 1.362, 18.403], [5.88, 8.342, 23.925], [5.553, 3.087, 22.107], [7.266, 8.211, 16.465], [9.591, 1.334, 20.246], [1.654, 2.853, 18.004], [5.597, 1.456, 18.608], [3.029, 6.59, 21.909], [3.875, 6.328, 18.202], [5.555, 6.59, 22.111], [4.438, 1.338, 22.397], [0.63, 4.841, 23.923], [9.841, 9.148, 15.862], [8.278, 10.089, 21.914], [7.026, 10.089, 23.497], [9.689, 4.839, 22.398], [8.321, 8.339, 23.871], [5.432, 4.923, 18.549], [0.63, 8.336, 23.924], [2.778, 6.625, 19.799], [3.227, 0.016, 15.891], [9.396, 2.758, 18.045], [4.995, 6.862, 14.544], [1.733, 1.162, 19.861], [6.83, 6.385, 19.004], [8.277, 6.589, 21.915], [0.305, 6.588, 22.103], [5.879, 4.838, 23.922], [7.049, 1.384, 20.021], [4.074, 10.49, 17.983], [4.442, 4.838, 22.393], [5.877, 1.338, 23.924], [3.024, 3.084, 21.91], [3.07, 1.34, 23.873], [4.248, 4.84, 20.309], [8.275, 3.092, 21.913], [6.773, 9.705, 18.603], [5.557, 10.09, 22.105], [6.619, 1.178, 16.914], [1.109, 7.043, 11.958], [8.9, 6.984, 15.382], [5.639, 8.51, 14.011], [8.628, 0.966, 15.385], [5.205, 8.148, 17.478], [7.505, 8.59, 13.964], [5.855, 5.255, 14.869], [1.76, 4.935, 19.64], [5.744, 5.176, 16.679], [6.85, 3.432, 18.572], [2.578, 7.54, 14.17], [7.711, 5.121, 14.798], [4.943, 9.626, 15.292], [10.413, 3.054, 15.354], [1.413, 4.372, 16.312], [0.182, 0.884, 14.547], [9.371, 10.313, 18.17], [3.236, 1.9, 14.969], [7.907, 3.038, 16.053]]}, "structure_after_r2SCAN": {"cell_angstrom": [10.5, 10.5, 29.0], "elements": "O O O Si O O Si Si O O O O O O Si O O Si Si O O O Si O O Si Si Si Si O O O Si Si O O O O O O O O O Si O Si O O O O O O Si Si Si O Si O Si O Si O O Si O Si Si O O O O O O O Hf O O O Hf O O O Hf O O O O Hf Hf Hf O Hf Hf Hf O Hf Hf O Hf O Hf Hf O O O Hf Hf O O O O O Hf O O O Hf O O O Hf Hf O Hf O Hf Hf O O O O O O O O O Hf O O O O O O O O O La Ga O La O Ga O O O La O O O La La O O La", "tags": "00101011101100111000011000001111010101111000110011001100011111110000110021212221121112122211212111211121221221111212221222212111111222112222121211111111111111111111", "positions_angstrom": [[1.993, 1.491, 8.669], [4.124, 2.274, 7.272], [2.14, 9.263, 11.844], [9.264, 4.665, 5.748], [8.66, 8.629, 9.558], [5.684, 2.677, 5.241], [4.727, 9.334, 9.179], [3.678, 3.938, 11.156], [8.286, 0.663, 10.132], [8.797, 4.752, 7.302], [7.124, 8.899, 11.531], [0.918, 5.775, 9.504], [2.145, 7.383, 7.732], [10.11, 0.345, 8.424], [6.551, 5.018, 10.576], [9.722, 8.411, 12.388], [3.496, 3.338, 9.648], [0.971, 0.713, 7.662], [4.201, 2.12, 5.666], [4.209, 0.537, 5.304], [8.827, 8.846, 5.757], [3.713, 2.928, 12.429], [8.758, 10.15, 8.947], [0.707, 1.694, 6.379], [6.186, 9.282, 5.737], [2.077, 8.446, 6.5], [9.853, 7.606, 6.067], [4.667, 9.713, 6.125], [3.813, 3.176, 14.089], [4.502, 10.362, 10.469], [7.597, 4.164, 11.496], [6.62, 4.53, 9.019], [0.854, 7.152, 8.697], [9.1, 3.726, 11.049], [7.365, 2.613, 7.371], [5.051, 4.85, 11.13], [4.688, 10.034, 7.714], [4.456, 8.604, 12.567], [2.846, 8.405, 16.459], [0.704, 8.341, 9.794], [3.654, 8.268, 9.874], [10.065, 7.369, 7.694], [2.804, 2.816, 5.093], [7.881, 3.848, 8.289], [8.573, 0.221, 12.736], [9.298, 0.803, 11.384], [1.689, 9.894, 7.104], [1.978, 3.761, 7.37], [10.196, 4.81, 11.528], [7.163, 6.519, 10.552], [3.549, 8.567, 5.824], [7.71, 10.076, 7.761], [3.652, 9.165, 11.286], [1.035, 5.642, 11.125], [2.926, 2.761, 8.239], [8.186, 3.61, 5.075], [1.425, 3.113, 5.985], [6.092, 8.472, 9.143], [8.275, 9.118, 12.638], [0.109, 10.396, 11.217], [7.255, 8.072, 10.155], [9.599, 2.343, 11.753], [2.907, 4.474, 14.523], [0.625, 8.719, 11.383], [9.304, 6.249, 5.331], [7.235, 2.443, 5.749], [7.643, 9.903, 6.15], [7.726, 0.898, 5.459], [8.968, 3.453, 9.453], [2.41, 4.893, 11.464], [0.268, 4.088, 5.414], [0.856, 7.983, 5.516], [8.374, 4.809, 23.85], [1.367, 0.107, 17.015], [1.83, 3.056, 23.474], [0.908, 6.767, 15.698], [8.372, 1.31, 23.845], [0.358, 10.058, 22.088], [9.745, 8.307, 22.375], [4.33, 1.191, 20.25], [5.376, 3.518, 14.4], [0.356, 3.059, 22.086], [8.041, 10.019, 16.671], [2.036, 9.803, 14.476], [9.307, 4.788, 20.181], [3.081, 10.064, 21.89], [4.182, 8.335, 20.204], [1.83, 10.057, 23.476], [1.831, 6.556, 23.47], [7.081, 6.557, 23.478], [4.365, 3.052, 18.337], [2.849, 3.14, 19.692], [4.496, 8.309, 22.372], [3.093, 10.03, 19.736], [3.125, 8.309, 23.842], [8.29, 10.153, 19.83], [8.742, 6.593, 19.512], [9.259, 8.371, 20.267], [7.077, 3.056, 23.474], [9.816, 6.979, 17.852], [8.439, 2.974, 19.737], [0.883, 8.384, 17.097], [0.682, 1.308, 23.902], [1.807, 8.35, 19.058], [3.125, 4.806, 23.84], [9.744, 1.307, 22.374], [0.421, 1.33, 18.384], [5.933, 8.311, 23.902], [5.606, 3.056, 22.084], [7.283, 8.184, 16.426], [9.655, 1.311, 20.222], [1.704, 2.831, 17.997], [5.652, 1.437, 18.593], [3.083, 6.559, 21.886], [3.915, 6.279, 18.186], [5.609, 6.559, 22.088], [4.492, 1.306, 22.374], [0.684, 4.81, 23.9], [9.874, 9.101, 15.855], [8.332, 10.058, 21.891], [7.08, 10.057, 23.474], [9.742, 4.808, 22.375], [8.375, 8.307, 23.848], [5.489, 4.894, 18.525], [0.684, 8.305, 23.901], [2.83, 6.588, 19.786], [3.267, -0.026, 15.872], [9.444, 2.715, 18.016], [5.038, 6.798, 14.437], [1.79, 1.119, 19.838], [6.866, 6.359, 19.022], [8.331, 6.557, 21.892], [0.359, 6.557, 22.08], [5.932, 4.807, 23.899], [7.115, 1.355, 19.989], [4.117, 10.45, 17.959], [4.496, 4.807, 22.37], [5.93, 1.307, 23.901], [3.078, 3.053, 21.887], [3.123, 1.309, 23.85], [4.307, 4.807, 20.286], [8.328, 3.061, 21.89], [6.843, 9.659, 18.588], [5.611, 10.058, 22.082], [6.662, 1.131, 16.903], [1.122, 7.043, 11.936], [8.925, 6.934, 15.389], [5.669, 8.474, 13.984], [8.632, 0.888, 15.331], [5.242, 8.116, 17.498], [7.535, 8.544, 13.939], [5.905, 5.222, 14.856], [1.815, 4.902, 19.646], [5.814, 5.222, 16.666], [6.9, 3.4, 18.542], [2.634, 7.474, 14.175], [7.758, 5.072, 14.77], [4.962, 9.572, 15.266], [10.444, 2.968, 15.347], [1.425, 4.324, 16.274], [0.202, 0.794, 14.521], [9.427, 10.294, 18.145], [3.278, 1.857, 14.938], [7.965, 2.975, 16.02]]}, "run_times": ["melt and quench of 2 cells with the learned potential PET-MAD, 64 runs (164 atoms): 2,234 to 7,259 s each on 4 vCPUs (AMD EPYC, Intel Xeon).", "r²SCAN relaxation, 128 runs (164 atoms): 120 to 1,363 s each on 16 vCPUs (AMD EPYC, Intel Xeon).", "HSE06 single point, 4 runs (164 atoms): 431 to 812 s each on 16 vCPUs (AMD EPYC, Intel Xeon)."]}